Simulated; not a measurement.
{"formula": "Na2Ti2As2O", "space_group": "I4/mmm", "property": "effective masses", "method": {"name": "r²SCAN without spin–orbit coupling or phonons, as the bare bands' conductivity masses, averaged over each edge's carriers at 300 K", "program": "The DFT code and BoltzTraP2 26.3.1", "known_error": "We have no test on magnets, whose masses depend strongly on the functional."}, "notes": ["A carrier's mass is the harmonic mean over directions.", "The distance to the next band is the least at one k-point, among the states within 0.1 eV of the edge.", "The masses are averaged over magnetic domains.", "The moments are held in their order, which a real crystal may have lost at 300 K. Another order, even of nearly the same energy, can halve or double a heavy mass.", "Values are capped at 50 mₑ. A heavier mass is only rough, and the interpolation's noise can make it far too light.", "The magnetic cell is 4 times as large as the crystal's primitive cell. That folds the bands, so the next band can be the same one, brought from another wavevector.", "The remaining notes are on the crystal's structure and ground state.", "r²SCAN can choose the wrong magnetic order, or give one to a crystal that really has none."], "caution": "Some of these results are doubtful; see the notes after them.", "values": {"electron_mass_mₑ": 0.93, "electron_masses_by_direction_mₑ": {"in the ab plane": 0.63, "along c": "over 50"}, "electron_density_of_states_mass_mₑ": 1.7, "effective_density_of_conduction_states_at_300_K_per_cm3": 5.6e+19, "distance_to_the_next_conduction_band_of_its_spin_eV": 0.24, "hole_mass_mₑ": 1.3, "hole_masses_by_direction_mₑ": {"in the ab plane": 0.93, "along c": 4.5}, "hole_density_of_states_mass_mₑ": 4.8, "effective_density_of_valence_states_at_300_K_per_cm3": 2.6e+20, "distance_to_the_next_valence_band_of_its_spin_eV": 0.0}, "structure": {"cell": {"a": 4.065, "c": 15.22}, "sites": [["Na", "4e", 0, 0, 0.1811], ["Ti", "4c", 0, 0.5, 0], ["As", "4e", 0, 0, 0.3818], ["O", "2a", 0, 0, 0]], "relaxed_in": "r²SCAN", "starting_structure": "a calculated one from the Materials Project"}, "ground_state": {"method": "r²SCAN", "program": "dft", "energy_above_hull_meV_per_atom": 0, "magnetic_order": "antiferromagnetic"}, "notes_on_the_results": {"notes": ["Electrons: 0.63 mₑ in the ab plane and 54 along c, with a harmonic mean of 0.93. Their density-of-states mass, with all bands and valleys, is 1.70 mₑ. At the edge's own wavevector, the next band of its spin lies 0.28 eV higher. Among the states within 0.1 eV of the edge, that vertical distance falls to about 0.24 eV.", "The real crystal may be a metal, without these band edges.", "The remaining notes are on the crystal's structure and ground state.", "In its magnetic order, a distortion shifts atoms by up to 0.03 Å, which is averaged out in the structure that is given.", "Without a U, the gap in r²SCAN of a compound with moments on an open d shell can be several times too narrow."]}, "run_times": {"this_property": ["r²SCAN single point with band energies, 7 runs (28 atoms, 100 k-points, spin-polarised): from 29 s (bands at 2 k-points) to 4.0 min (bands at 320 k-points) on 16 vCPUs (Intel Xeon), summing to 18 min.", "BoltzTraP2, band interpolation and Boltzmann transport (28 atoms, 18 bands, 796 irreducible k-points): 24 s on 4 vCPUs (AMD EPYC).", "Together these used 4.7 vCPU-hours."]}}